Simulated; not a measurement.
{"material": "amorphous SiO₂/largely crystalline HfO₂ with an oxide layer of 50% Sc and 50% Zr", "family": "dipole layers between amorphous silica and largely crystalline hafnia", "design": {"dopant": "Sc", "codopant": "Zr", "share": 50}, "added_cations_1e14_per_cm2": {"Sc": 3.63, "Zr": 3.63}, "method": "Learned potentials made this structure. NEP89 quenched the two films, and PET-MAD relaxed them, and then, with every mass set to 25 u, melted the middle of the stack at 5000 K, held it at 3200 K for 4.5 ps, cooled it to 1400 K in 9 ps and then to 100 K, and relaxed it. r²SCAN at 500 eV (PAW, Γ point, dipole correction) then relaxed it for up to 12 steps, towards 0.12 eV/Å. Atoms tagged 0 stayed where the potentials put them, and those tagged 2 moved as one body. The undoped stacks' and crystalline oxides' values were calculated beforehand in the DFT code, with the same PAW files. A threshold shift is the vacuum step of a blank, which is the same stack with a layer of HfO₂, less this stack's.", "check_against_measurements": "This method missed its check: for six elements, differences between mean shifts were 0.32 V off, where 0.25 was allowed and predicting no change gives 0.44. That supports a large change's direction, and not its size. The other quantities are unchecked. Measured with Sc alone, in other stacks: −0.05 V for a whole film of its oxide, with fixed charge taken out (Adachi et al., ECS Transactions 11(4), 157, 2007). No measured shift was compared for Zr.", "limits": "There is no silicon channel, gate metal or fixed charge, and the layer was put at the interface by hand. The potentials have no explicit long-range electrostatics. PET-MAD's energies favour large dipoles more than r²SCAN's do, so it probably exaggerates differences between layers. The slab's free faces can set its gap. The melt's height is fixed by an assumed volume for each oxide, which the added thickness mostly repeats.", "note": "This is one small glass. Its step scatters from glass to glass by 0.6 to 1.2 V, depending on the layer, so only the mean of many is a prediction. A state's shares are as the DFT code divides it among the atoms, and another division would give other shares.", "zero_of_the_shifts": "The blank only adds HfO₂ to HfO₂, which should shift nothing, yet its vacuum step lies 0.26 ± 0.05 V from that of the stack with no layer, for an unknown cause. So the zero of these shifts is unsure by about that much, and those from the blank were mostly more negative than the measured ones. This layer's mean shift is negative from the blank and positive from the stack with no layer, so the calculation doesn't show which way it moves a threshold.", "threshold_shift_of_all_cells_V": {"mean": -0.01, "standard_error": 0.059, "cells": 127, "mean_from_the_stack_with_no_layer": 0.251}, "r2SCAN": {"vacuum_step_hafnia_less_silica_eV": -1.626, "slab_gap_eV": 4.378, "highest_filled_state_shares": {"O": 0.94, "Si": 0.0, "Hf": 0.05, "Zr": 0.0, "Sc": 0.01}, "lowest_empty_state_shares": {"O": 0.31, "Si": 0.0, "Hf": 0.22, "Zr": 0.25, "Sc": 0.21}, "threshold_shift_V": 0.033, "largest_force_left_eV_per_angstrom": 0.094, "dopants": {"Sc": {"effective_coordination_number": 5.37, "oxygen_bond_angstrom": 2.099, "share_of_its_oxygens_on_Si": 0.3, "share_of_its_oxygens_on_Hf": 0.75}, "Zr": {"effective_coordination_number": 4.18, "oxygen_bond_angstrom": 2.01, "share_of_its_oxygens_on_Si": 0.39, "share_of_its_oxygens_on_Hf": 0.56}}, "Si_O_Si_bridges": 42, "oxygens_on_one_Si": 12, "O_O_bonds": 0}, "structure_from_the_learned_potentials": {"cell_angstrom": [10.5, 10.5, 29.0], "elements": "O O O Si O Si O Si O O O Si Si O Si O Si O O Si O O O Si Si O O O Si Si O Si O Si O Si O Si O Si O O Si O Si O O O O Si O O O O O O O O O O Si O Si O Si O O O O O Si O O O O O Hf O Hf Hf Hf Hf O O O O Hf O O Hf O O Hf O O Hf O O Hf O O O Hf O O O O Hf O Hf Hf O O O Hf O Hf O Hf O Hf O O Hf O O O O O O O O O O Hf Hf O Hf O Hf O O Hf O O O O O O Zr Sc O O Sc Sc O Zr Sc Zr O O Zr O O O O", "tags": "0001011001011100000101101101110001101010100110110100101011000011010100011111211122112121222222122211211121212212221112121112222121121121221221121111111111111111111111", "positions_angstrom": [[5.747, 2.725, 7.672], [1.735, 3.892, 5.703], [0.318, 4.396, 7.849], [6.28, 3.037, 9.164], [6.294, 5.914, 7.532], [0.424, 1.254, 16.522], [1.142, 4.03, 10.388], [0.259, 4.372, 6.222], [9.318, 0.576, 5.441], [8.797, 6.702, 12.55], [5.131, 6.697, 5.436], [0.721, 9.035, 12.046], [0.426, 5.063, 9.342], [1.198, 2.382, 12.614], [8.843, 1.992, 6.101], [10.344, 5.91, 5.819], [7.461, 5.685, 8.634], [9.013, 8.357, 6.081], [1.593, 8.544, 7.805], [6.227, 0.31, 10.761], [6.5, 4.325, 5.481], [5.543, 9.454, 10.059], [9.999, 10.041, 12.229], [5.953, 2.95, 6.082], [1.675, 7.95, 9.332], [5.566, 1.032, 12.057], [3.918, 0.04, 8.668], [9.547, 5.483, 10.181], [8.917, 5.338, 11.7], [4.322, 9.001, 9.067], [9.634, 3.344, 5.612], [9.035, 6.769, 6.283], [1.346, 0.962, 8.474], [1.04, 3.857, 11.999], [9.561, 1.289, 15.63], [6.416, 5.857, 5.902], [0.697, 8.534, 10.492], [2.049, 9.017, 6.323], [6.526, 1.556, 9.725], [10.226, 0.905, 8.504], [6.788, 6.328, 9.975], [4.352, 7.884, 7.774], [3.193, 3.701, 6.431], [1.356, 6.373, 9.196], [6.11, 5.224, 11.002], [0.735, 9.336, 5.465], [3.151, 8.277, 9.928], [2.103, 4.771, 12.845], [9.304, 1.963, 7.67], [9.541, 7.374, 13.859], [8.743, 6.346, 7.856], [9.842, 10.011, 7.778], [7.462, 4.632, 11.726], [4.4, 3.028, 5.518], [7.696, 10.218, 11.099], [3.531, 5.275, 6.912], [5.074, 5.876, 12.033], [4.177, 8.3, 14.142], [7.236, 1.981, 5.766], [2.794, 10.474, 6.43], [9.833, 9.723, 6.178], [7.792, 6.409, 5.328], [9.053, 0.528, 11.397], [8.782, 1.763, 12.368], [3.943, 6.858, 6.538], [9.78, 0.999, 10.033], [7.516, 4.09, 8.951], [0.456, 7.903, 13.193], [2.828, 7.73, 5.725], [3.059, 2.506, 7.553], [2.815, 0.906, 7.783], [9.881, 6.296, 14.983], [5.68, 7.636, 19.917], [5.863, 2.532, 20.037], [4.132, 0.137, 17.82], [5.574, 2.621, 16.023], [0.484, 5.473, 23.242], [5.83, 0.031, 19.748], [4.079, 1.338, 19.578], [9.267, 9.157, 18.49], [2.235, 8.137, 22.137], [7.483, 5.474, 23.242], [0.307, 10.427, 17.54], [9.245, 5.39, 19.451], [7.484, 6.726, 21.658], [9.226, 0.077, 19.806], [9.233, 8.137, 22.14], [3.752, 5.448, 17.886], [7.481, 4.002, 21.854], [5.73, 2.886, 22.144], [0.482, 9.252, 21.854], [9.232, 4.326, 23.669], [7.484, 0.221, 23.248], [7.481, 1.475, 21.666], [1.754, 1.053, 15.565], [0.483, 0.22, 23.248], [5.738, 9.574, 23.669], [2.233, 4.323, 23.672], [5.233, 4.386, 16.963], [2.196, 0.193, 19.51], [7.486, 9.254, 21.851], [5.807, 8.767, 16.286], [7.581, 6.38, 19.484], [3.972, 8.038, 18.033], [5.728, 1.518, 23.62], [2.204, 2.682, 19.981], [2.231, 6.766, 23.61], [0.421, 6.408, 19.458], [5.733, 6.768, 23.612], [3.982, 5.473, 23.24], [5.814, 2.087, 13.807], [3.98, 4.0, 21.852], [9.231, 9.572, 23.672], [9.234, 1.516, 23.62], [2.227, 3.914, 18.262], [9.271, 7.864, 20.055], [4.066, 7.474, 15.941], [2.23, 1.513, 23.623], [5.81, 9.111, 18.349], [5.73, 4.328, 23.666], [2.163, 9.246, 18.162], [0.87, 5.316, 17.661], [4.28, 3.523, 13.672], [2.231, 2.883, 22.147], [0.483, 6.725, 21.657], [3.983, 6.726, 21.657], [2.235, 9.571, 23.667], [2.64, 6.287, 15.072], [9.235, 6.766, 23.614], [7.612, 10.422, 17.682], [2.289, 7.948, 19.923], [0.483, 1.473, 21.665], [4.068, 2.821, 18.204], [5.141, 5.718, 15.437], [9.231, 2.885, 22.146], [3.773, 6.621, 19.565], [3.98, 1.474, 21.665], [5.736, 8.137, 22.138], [6.474, 5.175, 18.316], [3.985, 0.22, 23.247], [3.988, 9.253, 21.854], [9.124, 2.574, 19.977], [7.547, 1.386, 19.643], [0.483, 4.0, 21.855], [2.892, 3.558, 16.168], [7.61, 7.938, 18.144], [2.173, 5.345, 19.846], [2.085, 9.753, 12.52], [3.968, 1.062, 14.456], [9.284, 2.678, 14.03], [3.893, 1.675, 16.458], [6.77, 0.479, 14.501], [0.469, 8.021, 18.142], [0.919, 5.362, 15.654], [2.281, 2.758, 14.281], [7.453, 3.225, 14.216], [2.948, 9.831, 14.27], [0.439, 1.417, 19.605], [3.918, 5.434, 13.589], [9.979, 4.319, 12.451], [0.46, 3.552, 14.934], [7.48, 9.722, 15.64], [0.778, 2.376, 17.698], [8.647, 8.539, 14.574], [2.55, 8.962, 16.111], [5.392, 3.96, 10.208]]}, "structure_after_r2SCAN": {"cell_angstrom": [10.5, 10.5, 29.0], "elements": "O O O Si O Si O Si O O O Si Si O Si O Si O O Si O O O Si Si O O O Si Si O Si O Si O Si O Si O Si O O Si O Si O O O O Si O O O O O O O O O O Si O Si O Si O O O O O Si O O O O O Hf O Hf Hf Hf Hf O O O O Hf O O Hf O O Hf O O Hf O O Hf O O O Hf O O O O Hf O Hf Hf O O O Hf O Hf O Hf O Hf O O Hf O O O O O O O O O O Hf Hf O Hf O Hf O O Hf O O O O O O Zr Sc O O Sc Sc O Zr Sc Zr O O Zr O O O O", "tags": "0001011001011100000101101101110001101010100110110100101011000011010100011111211122112121222222122211211121212212221112121112222121121121221221121111111111111111111111", "positions_angstrom": [[5.747, 2.725, 7.672], [1.735, 3.892, 5.703], [0.318, 4.396, 7.849], [6.376, 2.93, 9.141], [6.294, 5.914, 7.532], [0.669, 0.457, 16.228], [1.296, 3.923, 10.341], [0.259, 4.372, 6.222], [9.318, 0.576, 5.441], [9.254, 6.489, 12.574], [5.131, 6.697, 5.436], [0.837, 9.03, 11.93], [0.54, 4.986, 9.346], [1.234, 1.959, 12.326], [8.843, 1.992, 6.101], [10.344, 5.91, 5.819], [7.461, 5.685, 8.634], [9.013, 8.357, 6.081], [1.593, 8.544, 7.805], [6.403, 0.089, 10.504], [6.5, 4.325, 5.481], [5.681, 9.297, 9.791], [10.058, 9.956, 12.232], [5.953, 2.95, 6.082], [1.7, 7.904, 9.303], [5.708, 0.685, 11.814], [3.918, 0.04, 8.668], [9.67, 5.342, 10.193], [9.126, 5.125, 11.723], [4.312, 8.983, 9.006], [9.634, 3.344, 5.612], [9.035, 6.769, 6.283], [1.346, 0.962, 8.474], [1.132, 3.495, 11.902], [9.707, 0.602, 15.47], [6.416, 5.857, 5.902], [0.656, 8.468, 10.415], [2.049, 9.017, 6.323], [6.724, 1.418, 9.569], [10.226, 0.905, 8.504], [6.825, 6.25, 10.015], [4.352, 7.884, 7.774], [3.193, 3.701, 6.431], [1.452, 6.312, 9.196], [6.259, 5.064, 11.008], [0.735, 9.336, 5.465], [3.159, 8.279, 9.912], [2.229, 4.224, 12.889], [9.304, 1.963, 7.67], [10.1, 7.062, 13.854], [8.743, 6.346, 7.856], [9.842, 10.011, 7.778], [7.615, 4.566, 11.784], [4.4, 3.028, 5.518], [7.863, 9.94, 10.801], [3.531, 5.275, 6.912], [5.174, 5.641, 12.024], [4.453, 7.832, 13.737], [7.236, 1.981, 5.766], [2.794, 10.474, 6.43], [9.833, 9.723, 6.178], [7.792, 6.409, 5.328], [9.076, 0.357, 11.307], [8.537, 1.52, 12.273], [3.943, 6.858, 6.538], [9.852, 1.003, 10.052], [7.516, 4.09, 8.951], [0.862, 7.903, 13.156], [2.828, 7.73, 5.725], [3.059, 2.506, 7.553], [2.815, 0.906, 7.783], [10.59, 5.891, 14.79], [6.064, 6.713, 19.603], [6.256, 1.62, 19.689], [4.659, -0.664, 17.52], [5.847, 1.822, 15.719], [0.883, 4.497, 22.921], [6.21, -0.907, 19.548], [4.488, 0.466, 19.247], [9.658, 8.266, 18.154], [2.634, 7.161, 21.817], [7.882, 4.498, 22.921], [0.602, 9.584, 17.17], [9.631, 4.494, 19.093], [7.883, 5.75, 21.338], [9.653, -0.869, 19.512], [9.632, 7.161, 21.82], [4.183, 4.483, 17.671], [7.88, 3.026, 21.534], [6.129, 1.91, 21.823], [0.881, 8.276, 21.534], [9.63, 3.35, 23.349], [7.883, -0.755, 22.927], [7.88, 0.499, 21.346], [1.887, 0.317, 15.137], [0.882, -0.756, 22.928], [6.137, 8.598, 23.349], [2.632, 3.348, 23.351], [5.648, 3.661, 16.582], [2.586, -0.708, 19.112], [7.885, 8.278, 21.53], [6.29, 8.188, 15.961], [7.989, 5.524, 19.147], [4.384, 7.182, 17.674], [6.127, 0.542, 23.3], [2.595, 1.75, 19.68], [2.63, 5.79, 23.289], [0.81, 5.512, 19.137], [6.132, 5.793, 23.291], [4.381, 4.497, 22.919], [6.164, 1.564, 13.573], [4.378, 3.024, 21.531], [9.63, 8.596, 23.352], [9.634, 0.54, 23.3], [2.608, 3.046, 17.995], [9.672, 6.94, 19.715], [4.591, 7.023, 15.518], [2.629, 0.538, 23.302], [6.193, 8.289, 18.072], [6.129, 3.352, 23.345], [2.535, 8.334, 17.828], [1.29, 4.487, 17.373], [4.545, 2.882, 13.392], [2.63, 1.907, 21.826], [0.882, 5.749, 21.336], [4.382, 5.75, 21.336], [2.634, 8.595, 23.347], [3.075, 5.741, 14.941], [9.634, 5.791, 23.293], [7.956, 9.723, 17.519], [2.684, 7.031, 19.593], [0.882, 0.497, 21.344], [4.391, 1.946, 17.869], [5.506, 5.114, 15.178], [9.63, 1.909, 21.825], [4.175, 5.73, 19.24], [4.379, 0.498, 21.344], [6.135, 7.161, 21.817], [6.914, 4.35, 17.92], [4.384, -0.755, 22.927], [4.386, 8.277, 21.533], [9.532, 1.634, 19.664], [7.942, 0.462, 19.328], [0.882, 3.024, 21.534], [3.154, 2.801, 15.809], [7.971, 7.132, 17.849], [2.555, 4.442, 19.569], [2.236, 9.755, 12.202], [4.214, 0.416, 14.149], [9.45, 2.174, 13.961], [4.193, 0.862, 16.159], [7.142, -0.083, 14.112], [0.862, 7.158, 17.815], [1.423, 4.638, 15.391], [2.514, 2.029, 13.945], [7.707, 2.838, 14.332], [3.116, 9.249, 13.911], [0.818, 0.498, 19.286], [4.154, 4.786, 13.461], [10.093, 3.961, 12.379], [0.67, 2.87, 14.758], [7.916, 9.37, 15.44], [1.138, 1.519, 17.404], [9.219, 8.099, 14.742], [3.003, 8.403, 15.827], [5.534, 3.753, 10.29]]}, "run_times": ["melt and quench of 2 cells with the learned potential PET-MAD, 64 runs (166 atoms): 2,042 to 5,586 s each on 4 vCPUs (AMD EPYC, Intel Xeon).", "r²SCAN relaxation, 128 runs (166 atoms): 121 to 901 s each on 16 vCPUs (AMD EPYC, Intel Xeon).", "HSE06 single point, 4 runs (166 atoms): 577 to 1,641 s each on 16 vCPUs (AMD EPYC, Intel Xeon)."]}